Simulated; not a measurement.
{"material": "amorphous SiO₂/largely crystalline HfO₂ with an oxide layer of 75% Ba and 25% Lu", "family": "dipole layers between amorphous silica and largely crystalline hafnia", "design": {"dopant": "Ba", "codopant": "Lu", "share": 25}, "added_cations_1e14_per_cm2": {"Ba": 5.44, "Lu": 1.81}, "method": "Learned potentials made this structure. NEP89 quenched the two films, and PET-MAD relaxed them, and then, with every mass set to 25 u, melted the middle of the stack at 5000 K, held it at 3200 K for 4.5 ps, cooled it to 1400 K in 9 ps and then to 100 K, and relaxed it. r²SCAN at 500 eV (PAW, Γ point, dipole correction) then relaxed it for up to 12 steps, towards 0.12 eV/Å. Atoms tagged 0 stayed where the potentials put them, and those tagged 2 moved as one body. The undoped stacks' and crystalline oxides' values were calculated beforehand in the DFT code, with the same PAW files. A threshold shift is the vacuum step of a blank, which is the same stack with a layer of HfO₂, less this stack's.", "check_against_measurements": "This method missed its check: for six elements, differences between mean shifts were 0.32 V off, where 0.25 was allowed and predicting no change gives 0.44. That supports a large change's direction, and not its size. The other quantities are unchecked. No measured shift was compared for Ba. No measured shift was compared for Lu.", "limits": "There is no silicon channel, gate metal or fixed charge, and the layer was put at the interface by hand. The potentials have no explicit long-range electrostatics. PET-MAD's energies favour large dipoles more than r²SCAN's do, so it probably exaggerates differences between layers. The slab's free faces can set its gap. The melt's height is fixed by an assumed volume for each oxide, which the added thickness mostly repeats.", "note": "This is one small glass. Its step scatters from glass to glass by 0.6 to 1.2 V, depending on the layer, so only the mean of many is a prediction. A state's shares are as the DFT code divides it among the atoms, and another division would give other shares.", "zero_of_the_shifts": "The blank only adds HfO₂ to HfO₂, which should shift nothing, yet its vacuum step lies 0.26 ± 0.05 V from that of the stack with no layer, for an unknown cause. So the zero of these shifts is unsure by about that much, and those from the blank were mostly more negative than the measured ones.", "threshold_shift_of_all_cells_V": {"mean": -1.091, "standard_error": 0.083, "cells": 128, "mean_from_the_stack_with_no_layer": -0.827}, "r2SCAN": {"vacuum_step_hafnia_less_silica_eV": -1.22, "slab_gap_eV": 3.927, "highest_filled_state_shares": {"Si": 0.03, "O": 0.93, "Hf": 0.0, "Ba": 0.04, "Lu": 0.0}, "lowest_empty_state_shares": {"Si": 0.01, "O": 0.43, "Hf": 0.49, "Ba": 0.06, "Lu": 0.01}, "threshold_shift_V": -0.863, "largest_force_left_eV_per_angstrom": 0.242, "dopants": {"Ba": {"effective_coordination_number": 5.88, "oxygen_bond_angstrom": 2.692, "share_of_its_oxygens_on_Si": 0.66, "share_of_its_oxygens_on_Hf": 0.44}, "Lu": {"effective_coordination_number": 4.83, "oxygen_bond_angstrom": 2.203, "share_of_its_oxygens_on_Si": 0.56, "share_of_its_oxygens_on_Hf": 0.44}}, "Si_O_Si_bridges": 41, "oxygens_on_one_Si": 14, "O_O_bonds": 0}, "structure_from_the_learned_potentials": {"cell_angstrom": [10.5, 10.5, 30.0], "elements": "Si Si Si O O Si O Si O O O O O Si O Si O Si O O O Si O O Si O O O O O Si Si Si O Si Si O Si O O O O Si O Si O O O O O Si Si O O O Si Si O O O Si O O Si O O O O O O O O Hf O O O Hf O O O O O O O O O O O Hf Hf O O O O Hf O Hf Hf Hf Hf Hf O O O O Hf O Hf O Hf Hf O O O O Hf O O Hf O Hf Hf Hf O O Hf Hf O Hf Hf O O O O Hf O O O O O O O O O O O Ba Ba O O O Ba O Lu O Ba O Lu O Ba Ba", "tags": "10000010011110101010001000001111110011000001101000111111111011110110100012221221221222211111122111212121121212221121112221122111221221211122122111111111111111111", "positions_angstrom": [[8.603, 6.867, 13.868], [4.351, 6.326, 9.076], [2.448, 8.462, 8.227], [2.838, 4.144, 6.387], [7.627, 9.33, 5.529], [5.653, 1.527, 7.976], [4.886, 1.016, 9.284], [7.677, 0.293, 6.224], [6.146, 0.677, 6.657], [7.961, 0.096, 17.547], [9.245, 8.346, 13.639], [3.893, 6.233, 10.629], [4.534, 1.589, 12.716], [7.079, 5.138, 6.329], [8.037, 9.989, 12.082], [1.261, 4.443, 6.637], [0.781, 2.331, 9.968], [0.442, 7.311, 6.578], [6.413, 9.631, 9.962], [1.574, 8.473, 6.844], [0.241, 3.421, 5.836], [9.214, 2.897, 6.152], [8.796, 5.913, 12.547], [8.537, 1.519, 5.493], [8.112, 7.9, 6.159], [5.745, 7.101, 8.918], [7.882, 7.853, 7.78], [10.353, 6.924, 8.028], [9.752, 4.438, 10.405], [8.263, 0.046, 14.826], [10.327, 7.882, 9.405], [7.994, 9.97, 10.45], [9.214, 5.824, 10.994], [10.404, 6.911, 10.719], [7.291, 6.694, 8.769], [4.309, 4.074, 7.066], [2.773, 10.268, 13.492], [8.981, 9.985, 13.433], [3.362, 9.729, 8.575], [4.557, 2.524, 7.378], [8.149, 4.062, 5.768], [8.451, 0.153, 7.641], [8.473, 1.536, 8.51], [9.133, 8.917, 9.832], [4.725, 10.032, 9.808], [7.405, 5.312, 7.921], [1.305, 8.561, 9.434], [3.285, 7.091, 8.141], [7.002, 2.208, 8.58], [9.685, 7.836, 5.725], [4.276, 10.469, 12.916], [0.161, 6.763, 15.99], [7.936, 6.426, 10.196], [3.904, 3.975, 12.188], [0.928, 5.476, 16.628], [8.226, 1.006, 16.198], [4.357, 3.061, 13.457], [8.616, 0.928, 10.017], [3.201, 2.828, 14.609], [4.376, 4.826, 8.5], [3.031, 5.259, 11.673], [7.181, 6.863, 14.562], [2.538, 6.1, 12.917], [0.721, 3.886, 9.777], [0.984, 4.418, 8.256], [4.086, 9.89, 11.286], [5.356, 9.746, 13.797], [9.368, 2.627, 7.75], [9.676, 1.636, 16.637], [7.318, 6.586, 5.595], [1.026, 5.926, 5.999], [5.529, 4.662, 6.14], [1.275, 9.884, 20.352], [3.852, 6.38, 22.685], [6.339, 1.133, 24.444], [3.852, 9.879, 22.686], [6.62, 2.851, 20.293], [6.381, 6.38, 22.487], [1.134, 6.376, 22.508], [5.28, 4.579, 20.742], [6.338, 4.631, 24.441], [3.539, 1.126, 24.504], [3.754, 1.117, 17.0], [8.778, 8.127, 24.507], [1.093, 4.626, 24.464], [6.339, 8.136, 24.437], [9.108, 2.873, 22.692], [8.05, 3.041, 18.761], [6.486, 9.898, 20.395], [3.943, 8.145, 19.02], [5.272, 8.118, 20.824], [0.036, 4.561, 20.935], [5.277, 6.401, 18.871], [6.38, 9.887, 22.483], [2.39, 6.377, 24.087], [2.759, 6.326, 18.663], [9.424, 7.928, 18.934], [1.482, 6.36, 20.434], [10.226, 1.124, 22.987], [9.266, 1.236, 18.855], [7.631, 9.878, 24.072], [2.564, 4.638, 20.601], [1.135, 9.878, 22.506], [5.303, 2.831, 18.723], [2.489, 1.09, 20.578], [2.39, 2.875, 24.087], [5.226, 9.857, 18.848], [10.223, 4.624, 22.99], [7.725, 8.318, 20.022], [7.631, 6.377, 24.074], [2.39, 9.877, 24.088], [9.108, 9.875, 22.69], [2.752, 2.898, 18.813], [2.517, 8.115, 20.536], [6.383, 2.876, 22.484], [1.415, 2.852, 20.413], [0.045, 6.244, 19.056], [7.751, 0.99, 20.228], [7.631, 2.874, 24.073], [3.538, 8.127, 24.504], [4.97, 4.629, 22.968], [4.014, 4.597, 19.08], [6.64, 6.406, 20.302], [1.136, 2.871, 22.505], [3.854, 2.878, 22.688], [9.234, 4.605, 19.393], [3.885, 1.075, 19.028], [3.875, 8.102, 16.956], [4.969, 8.131, 22.966], [4.971, 1.129, 22.967], [4.133, 4.578, 16.95], [1.094, 8.128, 24.464], [8.777, 4.624, 24.505], [10.475, 8.123, 20.794], [10.224, 8.127, 22.989], [7.764, 4.632, 20.743], [10.459, 1.157, 20.752], [10.306, 9.872, 18.86], [1.095, 1.128, 24.464], [8.781, 1.123, 24.506], [0.062, 2.964, 18.868], [9.108, 6.376, 22.695], [3.537, 4.628, 24.502], [5.24, 1.167, 20.789], [5.598, 3.6, 14.328], [9.614, 6.084, 14.921], [1.971, 9.951, 16.068], [6.18, 8.95, 15.892], [7.024, 2.075, 16.052], [1.416, 7.575, 15.342], [9.807, 7.759, 16.947], [7.322, 4.763, 15.981], [1.82, 4.6, 10.786], [2.943, 6.305, 16.453], [8.06, 6.177, 18.708], [1.532, 1.804, 12.178], [10.406, 0.146, 13.262], [4.911, 2.659, 16.239], [2.62, 9.862, 18.759], [1.38, 3.025, 16.506], [1.479, 8.259, 12.554]]}, "structure_after_r2SCAN": {"cell_angstrom": [10.5, 10.5, 30.0], "elements": "Si Si Si O O Si O Si O O O O O Si O Si O Si O O O Si O O Si O O O O O Si Si Si O Si Si O Si O O O O Si O Si O O O O O Si Si O O O Si Si O O O Si O O Si O O O O O O O O Hf O O O Hf O O O O O O O O O O O Hf Hf O O O O Hf O Hf Hf Hf Hf Hf O O O O Hf O Hf O Hf Hf O O O O Hf O O Hf O Hf Hf Hf O O Hf Hf O Hf Hf O O O O Hf O O O O O O O O O O O Ba Ba O O O Ba O Lu O Ba O Lu O Ba Ba", "tags": "10000010011110101010001000001111110011000001101000111111111011110110100012221221221222211111122111212121121212221121112221122111221221211122122111111111111111111", "positions_angstrom": [[8.515, 6.282, 13.688], [4.351, 6.326, 9.076], [2.448, 8.462, 8.227], [2.838, 4.144, 6.387], [7.627, 9.33, 5.529], [5.653, 1.527, 7.976], [4.901, 0.962, 9.275], [7.677, 0.293, 6.224], [6.146, 0.677, 6.657], [8.038, -0.535, 17.145], [9.132, 7.724, 13.322], [3.893, 6.184, 10.628], [4.541, 1.144, 12.241], [7.079, 5.138, 6.329], [8.089, 9.687, 11.894], [1.261, 4.443, 6.637], [0.99, 2.282, 9.885], [0.442, 7.311, 6.578], [6.486, 9.595, 9.746], [1.574, 8.473, 6.844], [0.241, 3.421, 5.836], [9.214, 2.897, 6.152], [8.679, 5.36, 12.355], [8.537, 1.519, 5.493], [8.112, 7.9, 6.159], [5.745, 7.101, 8.918], [7.882, 7.853, 7.78], [10.353, 6.924, 8.028], [9.791, 4.305, 10.227], [8.391, -0.586, 14.508], [10.35, 7.806, 9.414], [8.039, 9.888, 10.302], [9.194, 5.631, 10.875], [10.354, 6.789, 10.696], [7.291, 6.694, 8.769], [4.309, 4.074, 7.066], [2.924, 9.798, 13.29], [9.077, 9.354, 13.142], [3.362, 9.729, 8.575], [4.557, 2.524, 7.378], [8.149, 4.062, 5.768], [8.451, 0.153, 7.641], [8.473, 1.536, 8.51], [9.208, 8.895, 9.686], [4.795, 9.926, 9.661], [7.405, 5.312, 7.921], [1.346, 8.465, 9.468], [3.285, 7.091, 8.141], [7.002, 2.208, 8.58], [9.685, 7.836, 5.725], [4.381, 10.061, 12.646], [0.36, 6.098, 15.454], [7.944, 6.391, 10.173], [4.165, 3.575, 11.58], [1.259, 4.833, 15.927], [8.345, 0.396, 15.817], [4.42, 2.637, 12.917], [8.647, 0.892, 10.0], [3.122, 2.504, 13.918], [4.376, 4.826, 8.5], [3.277, 4.925, 11.546], [7.103, 6.317, 14.405], [3.179, 5.504, 13.038], [0.815, 3.828, 9.761], [0.984, 4.418, 8.256], [4.183, 9.424, 11.06], [5.571, 9.473, 13.459], [9.368, 2.627, 7.75], [9.848, 0.904, 16.218], [7.318, 6.586, 5.595], [1.026, 5.926, 5.999], [5.529, 4.662, 6.14], [1.48, 9.122, 19.772], [4.028, 5.618, 22.082], [6.516, 0.372, 23.841], [4.028, 9.117, 22.083], [6.764, 2.114, 19.69], [6.558, 5.618, 21.884], [1.311, 5.614, 21.905], [5.441, 3.847, 20.111], [6.515, 3.869, 23.838], [3.716, 0.364, 23.901], [3.853, 0.373, 16.361], [8.955, 7.366, 23.904], [1.27, 3.864, 23.861], [6.515, 7.374, 23.834], [9.285, 2.111, 22.089], [8.221, 2.307, 18.234], [6.639, 9.16, 19.771], [4.055, 7.324, 18.362], [5.434, 7.337, 20.195], [0.223, 3.816, 20.355], [5.535, 5.624, 18.169], [6.557, 9.125, 21.88], [2.567, 5.615, 23.484], [2.973, 5.552, 18.224], [9.634, 7.185, 18.413], [1.679, 5.584, 19.844], [10.403, 0.363, 22.384], [9.445, 0.506, 18.393], [7.808, 9.116, 23.469], [2.745, 3.839, 20.05], [1.312, 9.116, 21.903], [5.48, 2.074, 18.07], [2.669, 0.325, 19.96], [2.567, 2.113, 23.484], [5.38, 9.082, 18.21], [10.4, 3.862, 22.387], [7.886, 7.595, 19.413], [7.808, 5.616, 23.471], [2.567, 9.115, 23.485], [9.284, 9.114, 22.087], [2.924, 2.144, 18.213], [2.68, 7.381, 19.951], [6.56, 2.114, 21.881], [1.612, 2.104, 19.833], [0.239, 5.468, 18.459], [7.905, 0.266, 19.74], [7.808, 2.112, 23.47], [3.715, 7.365, 23.9], [5.146, 3.867, 22.365], [4.144, 3.87, 18.456], [6.799, 5.678, 19.693], [1.312, 2.109, 21.902], [4.031, 2.116, 22.085], [9.416, 3.863, 18.851], [4.049, 0.309, 18.399], [3.919, 7.233, 16.299], [5.145, 7.369, 22.363], [5.148, 0.367, 22.364], [4.259, 3.862, 16.339], [1.271, 7.366, 23.861], [8.954, 3.862, 23.902], [10.651, 7.354, 20.211], [10.401, 7.365, 22.386], [7.927, 3.918, 20.167], [10.641, 0.414, 20.204], [10.494, 9.157, 18.32], [1.272, 0.367, 23.861], [8.958, 0.362, 23.903], [0.236, 2.237, 18.331], [9.285, 5.615, 22.092], [3.714, 3.867, 23.899], [5.385, 0.412, 20.159], [5.646, 3.048, 13.856], [9.542, 5.464, 14.698], [1.761, 9.19, 15.729], [6.138, 8.503, 15.559], [7.188, 1.494, 15.617], [1.45, 6.92, 14.573], [10.249, 7.193, 16.49], [7.12, 4.322, 15.911], [1.831, 4.619, 10.842], [3.217, 5.516, 15.232], [8.273, 5.462, 18.123], [1.509, 1.224, 11.955], [10.581, -0.661, 12.961], [5.066, 1.919, 15.663], [2.796, 9.086, 18.153], [1.527, 2.348, 15.982], [1.868, 7.758, 12.212]]}, "run_times": ["melt and quench of 2 cells with the learned potential PET-MAD, 64 runs (161 atoms): 1,954 to 5,116 s each on 4 vCPUs (AMD EPYC, Intel Xeon).", "r²SCAN relaxation, 128 runs (161 atoms): 110 to 1,022 s each on 16 vCPUs (AMD EPYC, Intel Xeon).", "HSE06 single point, 4 runs (161 atoms): 421 to 685 s each on 16 vCPUs (AMD EPYC, Intel Xeon)."]}